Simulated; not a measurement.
{"formula": "Ba2CuTeO6", "space_group": "C2/m", "property": "the optical frequencies, with the atoms that move in each", "method": {"name": "lattice dynamics at Γ, starting from the crystal as relaxed in revPBE+D3", "program": "our DFT code", "run_in": "revPBE+D3", "as_run": ["Our DFT code calculated the vibrations at Γ by perturbation theory in revPBE+D3, for the relaxed crystal, in its magnetic order and averaged over that order's domains."], "in_general": "The harmonic frequencies at the zone centre of the primitive cell are calculated in the ground state's own method and magnetic order, for a metal or an insulator. They leave out the longitudinal shift, anharmonicity and the rest of the zone, so they can't show that a crystal is stable. Against 15 or more crystals' measurements, r²SCAN's and HSE06's highest frequency was typically 2 or 3% off, more if soft. Our DFT code gives the force constants, or VASP the forces on displaced atoms, from which our own scripts take them. The scripts impose the crystal's symmetry and the acoustic sum rule, and find the modes."}, "notes": ["Our DFT code calculated the vibrations at Γ by perturbation theory in revPBE+D3, for the relaxed crystal, in its magnetic order and averaged over that order's domains."], "values": {"lowest_optical_vibration_at_Γ_in_cm⁻¹": 49, "highest_vibration_at_Γ_without_the_longitudinal_shift_in_cm⁻¹": 647}, "structure": {"cell": {"a": 10.412, "b": 5.721, "c": 10.199, "beta": 106.88}, "sites": [["Ba", "4i", 0.1319, 0, 0.3869], ["Ba", "4i", 0.285, 0, 0.8526], ["Cu", "4i", 0.4072, 0, 0.2138], ["Te", "2a", 0, 0, 0], ["Te", "2d", 0, 0.5, 0.5], ["O", "4i", 0.1667, 0, 0.1463], ["O", "4i", 0.3604, 0, 0.593], ["O", "8j", 0.0796, 0.2447, 0.9099], ["O", "8j", 0.0986, 0.268, 0.6333]], "relaxed_in": "revPBE+D3", "starting_structure": "a calculated one from the Open Quantum Materials Database"}, "notes_on_the_results": {"notes": ["Optical vibrations at Γ in cm⁻¹, each with the element that has the largest share of its kinetic energy: 49 (56% Ba), 58 (50% Ba), 71 (74% Ba), 81 (49% Ba), 83 (81% Ba), 91 (84% Ba), 95 (93% Ba), 102 (55% O), 103 (63% Ba), 113 (97% Ba), 114 (67% Ba), 120 (60% O), 121 (61% Cu), 123 (57% Ba), 125 (51% Ba), 128 (66% Cu), 139 (44% Ba), 140 (40% Te), 150 (87% O), 163 (62% O), 166 (85% O), 179 (55% O), 188 (73% Te), 209 (86% O), 230 (97% O), 232 (88% O), 243 (60% O), 248 (52% Cu), 249 (73% Cu), 263 (74% O), 284 (60% O), 301 (93% O), 316 (72% O), 318 (60% O), 331 (84% O), 334 (100% O), 342 (66% O), 344 (99% O), 363 (70% O), 369 (77% O), 373 (100% O), 377 (99% O), 390 (99% O), 417 (84% O), 453 (95% O), 532 (97% O), 538 (100% O), 546 (100% O), 551 (100% O), 555 (88% O), 563 (91% O), 571 (87% O), 597 (88% O), 601 (94% O), 632 (100% O), 642 (86% O), 647 (98% O). In a polar crystal these are the transverse frequencies.", "Each element's frequency in cm⁻¹, if one of its atoms moved in every primitive cell, all in step, with the other atoms held, as a root mean square over sites and directions: Ba 103, Cu 210, Te 284 and O 403. The root mean square of all the frequencies at Γ, with the three acoustic ones as zero, is 335 cm⁻¹."]}, "run_times": {"this_calculation": ["Our DFT code, revPBE+D3 DFPT Γ-point phonons with their ground state (40 atoms, 48 k-points, spin-polarised): 6.5 h on 16 vCPUs (AMD EPYC)."]}}